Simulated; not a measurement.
{"formula": "Ba4GeSiS8", "space_group": "Pmc2_1", "property": "Pockels effect", "method": {"name": "r²SCAN perturbation theory for χ⁽²⁾, the Raman tensors and the Born charges, and r²SCAN+rVV10 finite displacements for the vibrations at Γ, in a clamped cell at 0 K and at low optical frequency", "program": "The DFT code, with our own scripts for combining those by Veithen, Gonze and Ghosez's formula", "known_error": "In our tests on ten bulk crystals with gaps over 1.5 eV in r²SCAN, a main entry was typically 16% from the measured one and 0.6 to 1.3 times it, but three or four times off against films of AlN and GaN, and other entries were rougher."}, "notes": ["r is in Voigt's notation, with x, y and z along a, b and c. Symmetry gives the entries that aren't listed, and all change sign in the inverted crystal.", "Each largest value is over all polarisations of the light and directions of the field. The field's sense, which isn't given, is the one that makes r positive, and its parts' signs follow that.", "A field E changes the refractive index n by −n³rE/2.", "The remaining notes are on the crystal's structure and ground state.", "The gap in r²SCAN+rVV10 is typically 20 to 30% too narrow, by our tests."], "structure": {"cell": {"a": 6.797, "b": 12.151, "c": 8.944}, "sites": [["Ba", "2a", 0, 0.0796, 0], ["Ba", "2a", 0, 0.3285, 0.3545], ["Ba", "2b", 0.5, 0.1569, 0.6138], ["Ba", "2b", 0.5, 0.4207, 0.9607], ["Ge", "2a", 0, 0.3256, 0.7518], ["Si", "2b", 0.5, 0.1742, 0.2118], ["S", "2a", 0, 0.1539, 0.6685], ["S", "2a", 0, 0.3478, 0.9954], ["S", "2b", 0.5, 0.1542, 0.9765], ["S", "2b", 0.5, 0.3389, 0.2894], ["S", "4c", 0.2469, 0.1003, 0.3036], ["S", "4c", 0.2659, 0.3944, 0.6524]], "relaxed_in": "r²SCAN+rVV10", "starting_structure": "a calculated one from the Materials Project"}, "values": {"largest_r_pm_per_V": 0.75, "largest_n3r_pm_per_V": 7.81, "largest_n3r_over_the_permittivity_along_the_field_pm_per_V": 0.59, "of_the_largest_r": {"light_polarised": "at θ = 46° from z and φ = 90° from x", "field": "at θ = 82° from z and φ = 90° from x", "electrons_part_pm_per_V": 0.13, "ions_part_pm_per_V": 0.62, "clamped_permittivity_along_the_field": 13.3, "vibrations_that_give_most": [{"frequency_cm-1": 110, "part_pm_per_V": 0.39, "kinetic_energy": "52% on Ba, 33% on S and 14% on Ge"}, {"frequency_cm-1": 189, "part_pm_per_V": -0.37, "kinetic_energy": "85% on S and 11% on Ge"}, {"frequency_cm-1": 30, "part_pm_per_V": 0.31, "kinetic_energy": "60% on Ba and 30% on S"}]}, "r_pm_per_V": {"r42": -0.74, "r51": 0.49, "r23": -0.33, "r13": -0.25, "r33": 0.13}, "electrons_parts_pm_per_V": {"r42": -0.13, "r51": 0.12, "r23": -0.14, "r13": 0.11, "r33": 0.14}, "ions_parts_pm_per_V": {"r42": -0.61, "r51": 0.37, "r23": -0.19, "r13": -0.36, "r33": -0.02}, "refractive_indices_for_light_polarised": {"along a": 2.237, "along b": 2.152, "along c": 2.222}}, "ground_state": {"method": "r²SCAN+rVV10", "program": "dft", "energy_above_hull_meV_per_atom": 10, "magnetic_order": "none"}, "notes_on_the_results": {"notes": ["The electrons' response keeps r²SCAN's own gap, which is about 2.9 eV on its k-mesh, though a mesh can miss the band edges. The cell is clamped, as above its acoustic resonances, so the part that a piezoelectric strain adds is left out.", "An assumed error of 0.06 eV/Å² in the force constants could change the largest r by about 0.17 pm/V.", "The product n³r is largest for about the same light and field as r.", "The ratio of n³r to the clamped permittivity along the field is largest for about the same light and field as r."]}, "run_times": {"this_property": ["r²SCAN DFPT Raman tensors and χ⁽²⁾ with their ground state (28 atoms, 24 k-points, 72-point k-mesh for the density and further k-points of its own for the field's response): 31 min on 16 vCPUs (Intel Xeon).", "r²SCAN+rVV10 finite-difference Γ-point phonons with their ground state (28 atoms, 24 k-points): 14 min on 16 vCPUs (Intel Xeon).", "r²SCAN DFPT permittivity and Born charges with their ground state (28 atoms, 24 k-points, further k-points of its own for the field's response): 1.9 min on 16 vCPUs (Intel Xeon).", "Together these used 13 vCPU-hours."]}}